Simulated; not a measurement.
{"step": "CH3C* → CH2C* + H*", "face": "CoSi₂(110)", "about": "Part of a network of reactions for the thermal atomic layer deposition of CoSi2 on itself. The slab was cut from the crystal at rev-vdW-DF2's lattice (a = 5.349 Å), and is 7.6 Å thick, with its lowest 60% of atoms held and Co and Si outermost. In rev-vdW-DF2 its surface energy is 16% above that of the lowest face that was tried, (111), at chemical potentials midway between those of the film's equilibria with its two neighbouring solids. In rev-vdW-DF2's tests of this slab with Cl, CO and an adatom, a finer k-mesh than the energies' moved an energy of adsorption by up to 0.03 eV (1.8%), a wider cell (where the site was the same) by 0.02 eV (1.3%), and more held layers by 0.03 eV (1.8%), where the percentages are of those energies' mean size.", "method": "Plane-wave PAW DFT in our DFT code. rev-vdW-DF2 made the structures and vibrations, from starts that learned potentials proposed, and r²SCAN+rVV10, optB88-vdW and RPBE are single points on those structures. optB88-vdW is close kin to rev-vdW-DF2, so their agreement shows little, and RPBE has no dispersion, so it binds large fragments too weakly. A star marks what is adsorbed. Each fragment is alone in its cell on a clean face, where a film that grows is crowded and rough. Energies are electronic, with no zero-point energy unless they say so. The slab is Co30Si60, with its lowest 54 atoms held, in a cell of 1.21 nm² by 25 Å, with a dipole correction. Its k-mesh is 2×2 shifted for structures and 3×3 shifted for energies, which are extrapolated from a Gaussian smearing of 0.2 eV. Each energy had a search for lower electronic states. rev-vdW-DF2's also tested for a magnet, and the other methods have spin only where it found one. Wavenumbers are with the slab held still, so by the reduced mass the stretch of a bond to one of its atoms is too low, by up to about half where that atom is much the lighter. Reactants and products are each at their lowest found, and apart, from runs that aren't among those timed here. Atoms count as bonded within 1.22 times the sum of their covalent radii plus 0.1 Å, and hollows of different stacking aren't told apart.", "search": "The learned potential PET-MAD began 18 scans and 40 guesses with the bonds half made, and refined the lowest, which it also tried at 24 other places. Another learned potential climbed from 32 copies of the lowest tops. DFT tried 2 of the lowest paths, and a lower one may exist. Moves between sites and conformers are taken to be faster than the step. One calculator jumped between all these structures, which is the likely cause of any warning on its trajectory's energy.", "known_errors": ["Against 15 barriers of small molecules on Ru, Rh, Ir and NiAl, derived from measurements (three are those of functionals that match molecular beams, one of them RPBE), the mean absolute error was 0.41 eV (46% of the mean size) in rev-vdW-DF2, 0.50 (55%) in r²SCAN+rVV10, 0.35 (39%) in optB88-vdW and 0.16 (18%) in RPBE. On average rev-vdW-DF2 put the 7 from the gas 0.56 eV (77%) too low, the 5 splittings on the surface 0.29 eV (31%) too low and the 3 recombinations 0.28 eV (22%) too high. In rev-vdW-DF2, 29 differences between them of over 0.2 eV (0.87 on average) were 58% off, and 86% had the right sign. So rev-vdW-DF2 missed our pass mark (0.2 eV and 25%, with differences under 50% off and 85% right in sign). RPBE met it. Trends between faces are barely tested. No measured case had a halogen, a precursor or a large ligand, or was on Mo or a silicide.", "A random 162 steps were searched again on PET-MAD alone, about three times as hard and from another seed. In rev-vdW-DF2 its top was over 0.1 eV lower (about 14% of a typical barrier) in 24, and that much higher in 11. Only 10 of the lower ones were converged saddles that lead to the products, and those were at most 0.5 eV lower.", "As a test of the program alone, VASP made r²SCAN+rVV10 single points on the same structures for 1099 steps of smaller fragments without spin. Its barriers differed from our DFT code's by a mean 0.004 eV (0.6% of their mean size), and by at most 0.03."], "outcome": "The top is a saddle that was converged on DFT's forces, with a negative curvature along its mode. DFT relaxations from its two sides gave the structures before and after it. Those could stop at 0.05 eV/Å, so either may be a shelf and no true minimum.", "top_above_the_reactants_eV": {"rev-vdW-DF2": 0.98, "r²SCAN+rVV10": 0.99, "optB88-vdW": 1.04, "RPBE": 1.1, "range": "0.12 eV, 12% of their mean size (0.06 eV without RPBE)"}, "reaction_energy_eV": {"rev-vdW-DF2": 0.58, "r²SCAN+rVV10": 0.66, "optB88-vdW": 0.48, "RPBE": 0.72, "range": "0.24 eV, 39% of their mean size (0.18 eV without RPBE)", "signs": "agree"}, "rates": {"about": "By transition-state theory, at kT/h over the highest in free energy of the top and the two sides, with no tunnelling, diffusion or count of equivalent paths. Where two fragments meet, a constant is per site, and is to be multiplied by both coverages. The adsorbate's atoms vibrate harmonically on a rigid slab, with imaginary modes and those under 50 cm⁻¹ raised to that, which understates the entropy of what is loosely bound.", "°C": [200, 300, 400], "forward": {"rev-vdW-DF2_zero_point_change_to_the_top_eV": -0.13, "rev-vdW-DF2_prefactor_over_the_top_at_300_°C_per_s": "9.1e+11", "log10_rate_constant_per_s": {"rev-vdW-DF2": [2.9, 4.5, 5.6], "r²SCAN+rVV10": [2.7, 4.4, 5.5], "optB88-vdW": [2.2, 3.9, 5.2], "RPBE": [1.6, 3.4, 4.7], "range": [1.3, 1.1, 0.9], "range_without_RPBE": [0.7, 0.6, 0.4]}}, "backward": {"rev-vdW-DF2_zero_point_change_to_the_top_eV": -0.02, "rev-vdW-DF2_prefactor_over_the_top_at_300_°C_per_s": "8.0e+12", "log10_rate_constant_per_s": {"rev-vdW-DF2": [8.8, 9.5, 10.1], "r²SCAN+rVV10": [9.6, 10.2, 10.6], "optB88-vdW": [7.1, 8.2, 8.9], "RPBE": [9.1, 9.8, 10.3], "range": [2.5, 2.0, 1.7], "range_without_RPBE": [2.5, 2.0, 1.7]}}}, "in_rev-vdW-DF2": {"apart": {"CH3C*": "C to 2 Co and 2 Si", "CH2C*": "C to 1 Co and 2 Si; C to 1 Co", "H*": "H to 1 Co and 1 Si"}, "along_the_path": {"before": {"eV_against_the_top_on_the_structures_mesh": -0.97, "parting_C2–H3_Å": 1.1, "bonded": "C to 2 Co and 2 Si"}, "top": {"eV_against_the_top_on_the_structures_mesh": 0.0, "parting_C2–H3_Å": 1.73, "bonded": "C to 2 Co and 2 Si; C to 1 Co; H to 1 Co"}, "after": {"eV_against_the_top_on_the_structures_mesh": -0.19, "parting_C2–H3_Å": 2.37, "bonded": "C to 2 Co and 2 Si; C to 1 Co; H to 1 Co and 1 Si"}}, "at_the_top": {"bonds_to_the_slab_Å": {"C1–Si(s)": [1.88, 1.9], "C1–Co(s)": [2.0, 2.08], "C2–Co(s)": [2.1], "H3–Co(s)": [1.53]}, "own_bonds_Å": {"C1–C2": 1.45, "C2–H4": 1.09, "C2–H5": 1.09}, "bader_charge_e": -1.6, "bader_charges_e": {"C1": -1.54, "C2": -0.07, "H3": -0.09, "H4": 0.05, "H5": 0.05}, "work_function_eV": {"clean": 5.09, "with_it": 4.72}, "d_band_centre_of_the_bonded_atoms_when_clean_eV": -1.17, "largest_move_of_a_slab_atom_Å": 0.32, "wavenumbers_cm-1": "756i 215 289 417 429 504 529 845 1027 1058 1170 1431 1845 2994 3074", "structure_Å": "C1 0.00 0.00 0.96; C2 -0.23 0.90 2.07; H3 -0.30 2.52 1.46; H4 0.64 1.24 2.64; H5 -1.15 0.80 2.65; Co(s) -0.59 1.75 0.18; Co(s) 0.63 -1.77 0.06; Si(s) 1.59 0.38 -0.01; Si(s) -1.50 -0.63 0.00"}}, "run_times": ["a search for a fragment's poses with the learned potential PET-MAD (95 atoms): 369 s on 16 vCPUs (Intel Xeon).", "a search for a step's saddles with the learned potential PET-MAD (95 atoms): 1,516 s on 16 vCPUs (Intel Xeon).", "rev-vdW-DF2 search for a saddle and its ends in our DFT code, with the learned potential PET-MAD choosing the steps (95 atoms): 798 s on 16 vCPUs (AMD EPYC).", "rev-vdW-DF2 relaxation of a slab in our DFT code (90 atoms): 25 s on 16 vCPUs (AMD EPYC).", "rev-vdW-DF2 single point on a slab in our DFT code, with a search for lower electronic states, 3 runs (90 to 95 atoms): 59 to 470 s each on 16 vCPUs (AMD EPYC, Intel Xeon).", "r²SCAN+rVV10 single point on a slab in our DFT code, with a search for lower electronic states, 2 runs (90 to 95 atoms): 132 to 340 s each on 16 vCPUs (AMD EPYC, Intel Xeon).", "optB88-vdW single point on a slab in our DFT code, with a search for lower electronic states, 2 runs (90 to 95 atoms): 103 to 154 s each on 16 vCPUs (Intel Xeon).", "RPBE single point on a slab in our DFT code, with a search for lower electronic states, 2 runs (90 to 95 atoms): 38 to 81 s each on 16 vCPUs (AMD EPYC, Intel Xeon).", "searches for saddles and their ends with a learned potential, and not DFT (95 atoms): 14 s on one shared H100.", "rev-vdW-DF2 force constants of an adsorbate by finite differences in our DFT code (95 atoms): 583 s on 16 vCPUs (Intel Xeon)."]}